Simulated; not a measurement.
{"formula": "VMoCo6", "space_group": "P-6m2", "property": "relaxed structure and formation energy", "method": {"name": "r²SCAN", "program": "dft", "known_error": "On magnetic metals in our tests, it missed measured formation enthalpies by 0.08 eV per atom and volumes by 2% on average. Its competing phases and elements may have used any of our builds. Put on one zero, their energies agreed within 0.13 meV per atom in nine of ten, but about one magnetic run in fifty ended in another state."}, "notes": ["A learned potential took the relaxation's first steps, and DFT finished it. No distortion of lower symmetry was looked for, except any that an order of spins or orbitals brings, so the crystal may be unstable against one.", "The hull is built from a list of measured and predicted phases of these elements, in the same method. Most of those were relaxed by a learned potential and then loosely by DFT, which in a few left the potential's cell as it was.", "In our tests the cohesive energies of 22 transition metals missed by 0.4 eV per atom on average, and a compound carries its elements' errors in proportion.", "The states at the Fermi level are averaged over about 0.1 eV.", "A label such as Co1 counts that element's sites, in the structure's order.", "The formation energy is relative to bcc V, bcc Mo and ferromagnetic fcc Co (lower in r²SCAN than its usual form).", "Our list of phases has no other structure of this formula, so none was compared.", "r²SCAN puts the magnetic metals Cr, Fe and Co too low in energy beside many of their compounds, so one that has been made can seem unstable, most of all where that element is among its competing phases. In our tests, the formation energies of CoSb, Co₂P, Zr₂Co, HfCo₂, FeGe, FeSi and Cr₃Si lay about 0.1 to 0.2 eV per atom above measured ones, but those of Pt's alloys with Cr or Fe (CrPt₃, FePt, FePt₃ and Fe₃Pt) lay about as far below.", "r²SCAN can give a metal moments that are too large, or that the real one lacks, and can choose the wrong order."], "values": {"formation_energy_eV_per_atom": 0.049, "energy_above_hull_meV_per_atom": 92, "cohesive_energy_eV_per_atom": 4.78, "band_gap_eV": 0.0, "states_at_fermi_level_per_eV_per_atom": 0.33, "unenhanced_sommerfeld_coefficient_mJ_per_K2_per_mol_of_atoms": 0.79, "density_g_per_cm3": 9.42, "volume_Å3_per_atom": 11.03, "magnetic_order": "ferrimagnetic", "kind_of_order_is_decided_in_this_method": true, "net_moment_μB_per_formula_unit": 2.93, "dimensions_of_bonding": 3, "is_polar": false, "nearest_neighbours_Å": {"Co–Co": 2.44, "V–Co": 2.5, "Mo–Co": 2.51}, "neighbours": {"V": "12 Co (6 at 2.50 and 6 at 2.51 Å) [anticuboctahedron]", "Mo": "12 Co at 2.51 Å [anticuboctahedron]", "Co1": "8 Co (2 at 2.44, 4 at 2.47 and 2 at 2.58 Å), 2 Mo at 2.51 Å and 2 V at 2.51 Å [anticuboctahedron]", "Co2": "8 Co (6 at 2.47 and 2 at 2.55 Å), 2 V at 2.50 Å and 2 Mo at 2.51 Å [anticuboctahedron]"}, "shortest_distances_of_other_pairs_Å": {"V–Mo": 3.53}, "lowest_mixture_of_other_formulas": [{"formula": "Co", "share_of_atoms": 0.688}, {"formula": "VMo2", "space_group": "I4/mmm", "share_of_atoms": 0.188, "formation_energy_eV_per_atom": -0.131, "structure_is_from": "Alexandria"}, {"formula": "VCo", "space_group": "Pm-3m", "share_of_atoms": 0.125, "formation_energy_eV_per_atom": -0.155, "structure_is_from": "the Materials Project"}], "energy_above_that_mixture_meV_per_atom": 92}, "structure": {"cell": {"a": 5.024, "c": 4.037}, "sites": [["V", "1a", 0, 0, 0], ["Mo", "1d", "1/3", "2/3", 0.5], ["Co", "3j", 0.5047, 0.4953, 0], ["Co", "3k", 0.8306, 0.1694, 0.5]], "relaxed_in": "r²SCAN", "before_relaxation": {"source": "a guess, made by putting other elements into a structure that a learned potential had relaxed, and scaling its cell", "space_group": "P-6m2", "cell": {"a": 5.055, "c": 4.031}, "sites": [["V", "1a", 0, 0, 0], ["Mo", "1d", "1/3", "2/3", 0.5], ["Co", "3j", 0.5056, 0.4944, 0], ["Co", "3k", 0.8311, 0.1689, 0.5]]}}, "run_times": {"relaxation_and_ground_state": ["The learned potential PET-OMat, first guess at the structure, which DFT may not use (8 atoms): 9 s on 4 vCPUs (Intel Xeon).", "r²SCAN single point, 2 runs (8 atoms, spin-polarised): 43 s (150 k-points) and 2.3 min (640 k-points, light settings) on 4 vCPUs (Intel Xeon).", "r²SCAN relaxation, 2 runs (8 atoms, 576 k-points, spin-polarised): 12 s (2 steps) and 13 s (5 steps) on 16 vCPUs.", "r²SCAN single point, 35 runs (8 atoms): from 10 s (640 k-points, light settings) to 6.4 min (640 k-points, spin-polarised, light settings) on 4 vCPUs (Intel Xeon), summing to 48 min.", "r²SCAN single point, 12 runs (spin-polarised, light settings): from 9 s (16 atoms, 320 k-points) to 34 s (8 atoms, 640 k-points) on 16 vCPUs, summing to 4.5 min.", "r²SCAN single point with band energies (8 atoms, 1,200 k-points, bands at 209 k-points, spin-polarised): 25 s on 16 vCPUs (Intel Xeon).", "Together these used 4.8 vCPU-hours."]}}